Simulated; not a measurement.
{"formula": "Ce2CoTiS5", "space_group": "Cmc2_1", "property": "effective masses", "method": {"name": "r²SCAN without spin–orbit coupling or phonons, as the bare bands' conductivity masses, averaged over each edge's carriers at 300 K", "program": "The DFT code and BoltzTraP2 26.3.1"}, "notes": ["A carrier's mass is the harmonic mean over directions.", "The distance to the next band is the least at one k-point, among the states within 0.1 eV of the edge.", "The masses are averaged over magnetic domains.", "A density-of-states mass is that of one band with both spins which would hold as many carriers.", "The moments are held in their order, which a real crystal may have lost at 300 K. Another order, even of nearly the same energy, can halve or double a heavy mass.", "The remaining notes are on the crystal's structure and ground state.", "r²SCAN leaves the 4f electron of trivalent Ce at the Fermi level, which can make an insulator a metal. A partly filled 4f shell has several states in r²SCAN, and a calculation can end in one that is up to 0.1 eV per atom above the lowest.", "r²SCAN's large moments can open a gap in a chalcogenide or pnictide of Fe, Co or Ni that is really a metal, as FeSe is, though a real gap may also be over twice as wide.", "r²SCAN can choose the wrong magnetic order, or give one to a crystal that really has none.", "r²SCAN puts the magnetic metals Cr, Fe and Co too low in energy beside many of their compounds, so this crystal's energy above the hull may be too high."], "caution": "Some of these results are doubtful; see the notes after them.", "values": {"electron_mass_mₑ": 4.1, "electron_masses_by_direction_mₑ": {"along a": 2.2, "along c": 4.9, "along b": 14}, "electron_density_of_states_mass_mₑ": 3.5, "effective_density_of_conduction_states_at_300_K_per_cm3": 1.6e+20, "distance_to_the_next_conduction_band_of_its_spin_eV": 0.0, "distance_to_the_conduction_bottom_of_the_other_spin_eV": 0.17, "hole_mass_mₑ": 1.5, "hole_masses_by_direction_mₑ": {"along a": 0.77, "along c": 2.1, "along b": 4.0}, "hole_density_of_states_mass_mₑ": 1.1, "effective_density_of_valence_states_at_300_K_per_cm3": 2.7e+19, "distance_to_the_next_valence_band_of_its_spin_eV": 0.03, "distance_to_the_valence_top_of_the_other_spin_eV": 0.04}, "structure": {"cell": {"a": 3.885, "b": 16.37, "c": 11.344}, "sites": [["Ce", "4a", 0, 0.1269, 0], ["Ce", "4a", 0, 0.1186, 0.3835], ["Co", "4a", 0, 0.4317, 0.1378], ["Ti", "4a", 0, 0.1895, 0.6966], ["S", "4a", 0, 0.0466, 0.7311], ["S", "4a", 0, 0.3057, 0.0512], ["S", "4a", 0, 0.2947, 0.347], ["S", "4a", 0, 0.3477, 0.6939], ["S", "4a", 0, 0.5002, 0.9627]], "relaxed_in": "r²SCAN", "starting_structure": "a calculated one from the Alexandria database"}, "ground_state": {"method": "r²SCAN", "program": "dft", "energy_above_hull_meV_per_atom": 26, "magnetic_order": "ferrimagnetic"}, "notes_on_the_results": {"notes": ["The gap of these bands, 0.36 eV, is well under HSE06's, 0.69, but HSE06 can overstate the gaps of such compounds, so either may be the nearer.", "The real crystal may be a metal, without these band edges.", "The conduction band may be cerium's 4f, which r²SCAN misplaces.", "The magnetic cell is twice as large as the crystal's primitive cell. That folds the bands, so the next band can be the same one, brought from another wavevector.", "A check of the slopes at some points suggests that the interpolation makes the electrons about 8% too heavy.", "The remaining notes are on the crystal's structure and ground state.", "The crystal's relaxation moved far from the starting structure.", "In its magnetic order, a distortion shifts atoms by up to 0.07 Å, which is averaged out in the structure that is given."], "on_the_method": {"known_error": "We have no test on magnets or on bands as narrow as its electrons', whose masses depend strongly on the functional, and whose real carriers often hop as small polarons."}}, "run_times": {"this_property": ["r²SCAN single point with band energies, with its SCF unconverged, 10 runs (36 atoms, 72 k-points, spin-polarised): from 9.4 min (bands at 160 k-points) to 45 min (bands at 28 k-points) on 16 vCPUs, summing to 4.0 h.", "r²SCAN single point with band energies, 10 runs (36 atoms, 72 k-points, spin-polarised): from 22 min (bands at 1 k-point) to 58 min (bands at 131 k-points) on 32 vCPUs (Intel Xeon), summing to 6.3 h.", "BoltzTraP2, band interpolation and Boltzmann transport (36 atoms, 46 bands, 482 irreducible k-points): 22 s on 4 vCPUs (AMD EPYC).", "Together these used 267 vCPU-hours."]}}